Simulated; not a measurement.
{"material": "Pm-3m TiTc(111) on Fm-3m Au(111)", "family": "joints between two conductors", "design": {"substrate": "Au", "film": "TiTc", "fit": 1}, "method": "One abrupt interface between two stoichiometric slabs in vacuum, at 0 K, with the film strained to the substrate. Each crystal was relaxed beforehand in r²SCAN+rVV10 in VASP. The learned potential PET-MAD ranked its faces and endings, and with D3 chose the arrangement, and but for a ferromagnet set the film's thinning and inner displacements and each slab's far face, which DFT holds as they are. r²SCAN+rVV10 in our DFT code (PAW, 480 eV, dipole correction) relaxed up to 6 Å on each side of the interface, and the same atoms of each slab alone, for up to three pairs of endings. The values are those of the pair with the highest work of separation less what its two cuts cost in the potential.", "check_against_measurements": {"summary": "The works were compared with published values for 30 pairs. The 6 pairs of solid elements, whose values rest on estimated surface energies, were 0.27 J/m² off (root mean square), but the 24 of a metal on a carbide, nitride or boride, mostly measured as liquid drops and then raised by 28% (the median by which the solid metals' calculated surface energies exceed their liquids' measured surface tensions), were 1.3 J/m² too high on average, and their differences hardly beat predicting none (1.15 against 1.26 J/m²). The work functions of 41 faces, nearly all of elements, were 0.31 eV off, and 0.11 eV too low on average. Works between other compounds, and the distance, are unchecked. About a fifth of the library was added after this comparison: most of its magnets, ordered alloys and semimetals, every crystal of over 24 atoms, and those with Pr, Nd or a noble gas.", "properties": {"work of separation": {"bar": "missed, with an error in a change of 1.18 J/m², against a bar of 0.45 and 1.44 for predicting no change", "least_change_taken_as_resolved": "1.45 J/m²"}, "contact potential": {"bar": "missed, with an error in a change of 0.41 eV, against a bar of 0.30 and 0.82 for predicting no change", "least_change_taken_as_resolved": "0.45 eV"}}}, "warnings": ["Nothing tests whether the two crystals would react, or whether this interface could be grown. Other faces, endings or oxygen contents can give very different values."], "caution": "Some of these results are doubtful; see the notes after them.", "substrate": {"formula": "Au", "space_group": "Fm-3m", "lattice_lengths_A": [4.112, 4.112, 4.112], "face": "(111)", "cells_in_the_ending": 1, "outer_planes_before_relaxing": "Au, Au at 2.4 Å", "bare_work_function_eV": 5.16}, "film": {"formula": "TiTc", "space_group": "Pm-3m", "lattice_lengths_A": [3.088, 3.088, 3.088], "face": "(111)", "cells_in_the_ending": 1, "outer_planes_before_relaxing": "Ti, Tc at 0.9 Å, Ti at 1.8 Å, Tc at 2.7 Å", "bare_work_function_eV": 3.75}, "fit": "4 cells of TiTc(111) on 9 of Au(111), with [01-1] along [10-1], in 65.9 Å² and 101 atoms; the film is strained by −0.1% and −0.1% in the plane and +0.3% along its normal", "values": {"work_of_separation_J_per_m2": 3.58, "shortest_distance_across_A": 2.62, "contact_potential_eV": -1.41}, "standard_errors": {}, "definitions": {"work_of_separation_J_per_m2": "The energy to part the interface into two relaxed slabs, with the film still strained.", "shortest_distance_across_A": "The shortest distance between an atom of the substrate and one of the film.", "contact_potential_eV": "The film's work function less the substrate's, on the bare faces that join."}, "search": ["the learned potential PET-MAD, with D3's dispersion, relaxed 32 placings of 2 pairs of endings, and has a work of separation of 3.90 J/m² for this one", "TiTc ends, before relaxing and in one cell of its face, in Ti, Tc at 0.9 Å, Ti at 1.8 Å, Tc at 2.7 Å"], "other_endings": ["in the same DFT with TiTc ending in Tc, Ti at 0.9 Å, Tc at 1.8 Å, Ti at 2.7 Å, which ranks 0.29 J/m² behind: contact potential −0.87 eV and work of separation 3.24 J/m²"], "bonding": "shortest distance across 2.62 Å (Ti–Au, the film's atom first); contacts within 1.17 times their covalent radii and 0.7 Å of both atoms' shortest: Ti–Au 33.4 per nm² at 2.62–2.91 Å, Tc–Au 18.2 per nm² at 2.81–3.08 Å", "structure": {"cell_A": [[8.722, 0.0, 0.0], [-4.361, 7.554, 0.0], [0.0, 0.0, 35.84]], "symbols": "Au Au Au Au Au Au Au Au Au Au Au Au Au Au Au Au Au Au Au Au Au Au Au Au Au Au Au Au Au Au Au Au Au Au Au Au Au Au Au Au Au Au Au Au Au Tc Ti Tc Ti Tc Ti Tc Ti Tc Ti Tc Ti Tc Ti Tc Ti Tc Ti Tc Ti Tc Ti Tc Ti Tc Ti Tc Ti Tc Ti Tc Ti Tc Ti Tc Ti Tc Ti Tc Ti Tc Ti Tc Ti Tc Ti Tc Ti Tc Ti Tc Ti Tc Ti Tc Ti", "substrate_atoms": 45, "positions_from_the_learned_potential_A": [[0.0, 1.68, 6.52], [4.36, 7.55, 8.94], [1.45, 0.84, 11.31], [0.01, 1.68, 13.85], [4.36, 7.42, 16.25], [-1.45, 4.19, 6.52], [7.27, 2.51, 8.94], [0.0, 3.36, 11.31], [-1.61, 4.17, 13.69], [7.15, 2.59, 16.25], [-2.91, 6.71, 6.52], [5.81, 5.03, 8.94], [-1.45, 5.88, 11.31], [-3.01, 6.56, 13.69], [-2.28, 5.4, 17.2], [2.91, 1.68, 6.52], [-1.45, 7.55, 8.94], [4.36, 0.84, 11.31], [2.98, 1.84, 13.69], [2.9, 0.01, 15.68], [1.46, 4.19, 6.52], [1.45, 2.51, 8.94], [2.91, 3.36, 11.31], [1.63, 4.18, 13.7], [1.57, 2.59, 16.25], [0.0, 6.71, 6.52], [0.0, 5.03, 8.94], [1.45, 5.88, 11.31], [0.0, 6.72, 13.48], [0.0, 5.03, 15.68], [5.82, 1.68, 6.52], [1.45, 7.55, 8.94], [7.27, 0.84, 11.31], [5.75, 1.84, 13.69], [5.82, 0.0, 15.69], [4.36, 4.19, 6.52], [4.36, 2.51, 8.94], [5.81, 3.36, 11.31], [4.36, 4.2, 15.31], [4.36, 1.8, 17.2], [2.91, 6.71, 6.52], [2.91, 5.03, 8.94], [4.36, 5.88, 11.31], [3.01, 6.59, 13.69], [2.29, 5.4, 17.2], [2.19, 2.93, 29.32], [0.01, 4.2, 28.66], [2.19, 5.46, 27.98], [2.19, 2.94, 26.9], [0.01, 4.2, 26.07], [2.18, 5.46, 25.18], [2.18, 2.94, 24.28], [0.0, 4.2, 23.39], [2.18, 5.46, 22.51], [2.18, 2.94, 21.62], [0.0, 4.21, 20.68], [2.16, 5.47, 19.9], [2.2, 2.95, 18.93], [0.01, 4.05, 18.15], [4.37, 6.71, 29.32], [6.55, 0.42, 28.66], [0.01, 1.68, 27.98], [4.37, 6.72, 26.9], [6.55, 0.42, 26.07], [0.0, 1.68, 25.18], [4.36, 6.72, 24.28], [6.55, 0.42, 23.39], [0.01, 1.68, 22.51], [4.37, 6.72, 21.62], [6.54, 0.42, 20.68], [0.0, 1.68, 19.88], [4.37, 6.7, 18.93], [6.67, 0.49, 18.16], [6.55, 2.93, 29.32], [4.37, 4.2, 28.66], [-2.17, 5.46, 27.98], [6.55, 2.94, 26.9], [4.37, 4.2, 26.07], [-2.18, 5.46, 25.18], [6.55, 2.94, 24.28], [4.36, 4.2, 23.39], [-2.17, 5.46, 22.51], [6.55, 2.94, 21.62], [4.36, 4.2, 20.7], [-2.15, 5.47, 19.9], [6.53, 2.95, 18.93], [4.37, 4.2, 18.2], [0.01, 6.71, 29.32], [2.19, 0.42, 28.66], [4.37, 1.68, 27.98], [0.01, 6.72, 26.9], [2.19, 0.42, 26.07], [4.37, 1.68, 25.18], [0.0, 6.72, 24.28], [2.18, 0.42, 23.39], [4.37, 1.68, 22.51], [0.0, 6.72, 21.6], [2.19, 0.42, 20.68], [4.36, 1.65, 19.9], [0.0, 6.72, 18.74], [2.06, 0.49, 18.16]], "relaxed_positions_A": [[0.0, 1.68, 6.52], [4.36, 7.55, 8.94], [1.45, 0.84, 11.31], [0.0, 1.68, 13.82], [4.37, 7.37, 16.18], [-1.45, 4.19, 6.52], [7.27, 2.51, 8.94], [0.0, 3.36, 11.31], [-1.62, 4.18, 13.66], [7.15, 2.59, 16.2], [-2.91, 6.71, 6.52], [5.81, 5.03, 8.94], [-1.45, 5.88, 11.31], [-3.0, 6.6, 13.66], [-2.26, 5.38, 17.17], [2.91, 1.68, 6.52], [-1.45, 7.55, 8.94], [4.36, 0.84, 11.31], [2.96, 1.81, 13.66], [2.92, -0.01, 15.68], [1.46, 4.19, 6.52], [1.45, 2.51, 8.94], [2.91, 3.36, 11.31], [1.61, 4.18, 13.63], [1.62, 2.61, 16.18], [0.0, 6.71, 6.52], [0.0, 5.03, 8.94], [1.45, 5.88, 11.31], [0.0, 6.71, 13.48], [0.03, 5.01, 15.66], [5.82, 1.68, 6.52], [1.45, 7.55, 8.94], [7.27, 0.84, 11.31], [5.74, 1.83, 13.66], [5.85, -0.0, 15.66], [4.36, 4.19, 6.52], [4.36, 2.51, 8.94], [5.81, 3.36, 11.31], [4.39, 4.18, 15.31], [4.39, 1.79, 17.17], [2.91, 6.71, 6.52], [2.91, 5.03, 8.94], [4.36, 5.88, 11.31], [3.0, 6.59, 13.63], [2.27, 5.4, 17.19], [2.23, 2.91, 29.31], [0.05, 4.17, 28.64], [2.23, 5.43, 27.97], [2.22, 2.92, 26.89], [0.04, 4.17, 26.06], [2.22, 5.43, 25.17], [2.22, 2.92, 24.27], [0.04, 4.17, 23.38], [2.2, 5.44, 22.51], [2.2, 2.92, 21.63], [0.03, 4.19, 20.68], [2.17, 5.46, 19.89], [2.2, 2.93, 18.92], [0.01, 4.02, 18.13], [4.41, 6.68, 29.31], [6.59, 0.39, 28.64], [0.05, 1.65, 27.97], [4.41, 6.69, 26.89], [6.59, 0.4, 26.06], [0.04, 1.66, 25.17], [4.4, 6.69, 24.27], [6.58, 0.4, 23.38], [0.03, 1.66, 22.5], [4.39, 6.71, 21.63], [6.56, 0.41, 20.68], [0.03, 1.67, 19.88], [4.38, 6.7, 18.92], [6.7, 0.51, 18.13], [6.59, 2.91, 29.31], [4.41, 4.17, 28.64], [-2.13, 5.43, 27.97], [6.59, 2.92, 26.89], [4.4, 4.17, 26.06], [-2.14, 5.43, 25.17], [6.58, 2.92, 24.27], [4.4, 4.17, 23.38], [-2.15, 5.44, 22.51], [6.57, 2.92, 21.64], [4.38, 4.19, 20.71], [-2.13, 5.46, 19.89], [6.54, 2.94, 18.93], [4.36, 4.2, 18.21], [0.05, 6.68, 29.31], [2.23, 0.39, 28.64], [4.41, 1.65, 27.97], [0.04, 6.69, 26.89], [2.22, 0.4, 26.06], [4.4, 1.66, 25.17], [0.04, 6.69, 24.27], [2.22, 0.4, 23.38], [4.39, 1.66, 22.51], [0.03, 6.7, 21.6], [2.22, 0.4, 20.68], [4.38, 1.63, 19.89], [0.02, 6.71, 18.76], [2.06, 0.49, 18.13]], "largest_force_eV_per_A": 0.033}, "notes_on_the_results": {"known_limit": "Where a line on other endings gives only their values, their warnings weren't printed. Such an ending may have a field, charge in its bands, next to no gap or rearranged atoms, as about half of those in a test of junctions did. ", "warnings": ["The interface has rearranged, moving an atom of Au in Au by 1.6 Å. The work includes that, and another search could end elsewhere."]}, "run_times": ["structure search with the learned potential PET-MAD and D3 (101 atoms): 176 s on 16 vCPUs (AMD EPYC).", "r²SCAN+rVV10 relaxation of a slab in our DFT code, 5 runs (45 to 101 atoms): 44 to 259 s each on 16 vCPUs (AMD EPYC, Intel Xeon).", "r²SCAN+rVV10 single point of a slab in our DFT code, 5 runs (45 to 101 atoms): 51 to 239 s each on 16 vCPUs (AMD EPYC)."]}